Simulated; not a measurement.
{"formula": "Ba2CdO2Br2", "space_group": "C2/m", "property": "electric field gradients and quadrupole couplings", "method": {"name": "r²SCAN+rVV10", "program": "dft", "known_error": "In our tests on 74 crystals, 83 quadrupole couplings of various elements lay typically 10% from the measured ones, and within 25% four times in five, though small ones can be far off."}, "notes": ["The gradients are for atoms at rest. Vzz is the tensor's principal value of largest size. A coupling is the size of eQVzz/h, for the isotope's tabulated quadrupole moment Q (Stone, IAEA, INDC(NDS)-0833, 2021).", "The remaining notes are on the crystal's structure and ground state.", "The gap in r²SCAN+rVV10 is typically 20 to 30% too narrow, by our tests."], "values": {"sites": {"Ba": {"Vzz_1e21_V_per_m2": 11.2, "asymmetry": 0.54, "isotope": "137Ba", "quadrupole_coupling_size_MHz": 63.7, "highest_NQR_line_MHz": 33.3}, "Cd": {"Vzz_1e21_V_per_m2": -34.8, "asymmetry": 0.06}, "O": {"Vzz_1e21_V_per_m2": 8.25, "asymmetry": 0.02, "isotope": "17O", "quadrupole_coupling_size_MHz": 5.11, "highest_NQR_line_MHz": 1.53}, "Br": {"Vzz_1e21_V_per_m2": -3.0, "asymmetry": 0.08, "Vzz_axis": "at 87° to its shortest bond (to Cd)", "isotope": "79Br", "quadrupole_coupling_size_MHz": 22.4, "highest_NQR_line_MHz": 11.2}}}, "structure": {"cell": {"a": 12.393, "b": 4.224, "c": 8.017, "beta": 121.95}, "sites": [["Ba", "4i", 0.1946, 0, 0.7577], ["Cd", "2a", 0, 0, 0], ["O", "4i", 0.1827, 0, 0.0694], ["Br", "4i", 0.4336, 0, 0.6604]], "relaxed_in": "r²SCAN+rVV10", "starting_structure": "a calculated one, made by putting other elements into a structure from the Materials Project or the Crystallography Open Database and relaxing it with the learned potential PET-OMat"}, "ground_state": {"method": "r²SCAN+rVV10", "program": "dft", "energy_above_hull_meV_per_atom": 0, "magnetic_order": "none"}, "notes_on_the_results": {"notes": ["By Löwdin's projections, Br's p orbital along the axis of Vzz holds 1.83 electrons, and the two across it 1.84 each on average. These counts move charge from anions to cations, so they compare only between sites with like neighbours, and to about 0.03 electron. In our tests an imbalance of under 0.2 electron followed the gradient poorly."]}, "run_times": {"this_property": ["r²SCAN+rVV10 single point with electric field gradients (7 atoms, 225 k-points): 27 s on 4 vCPUs (Intel Xeon).", "r²SCAN+rVV10 single point (7 atoms, 225 k-points): 30 s on 4 vCPUs (Intel Xeon).", "Together these used 3.8 vCPU-minutes."]}}